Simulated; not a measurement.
{"series": "The residual resistivity of amorphous Pt–Si", "what_changes": "the share of Si", "about": "These values are gathered from the members' own records, and the series may have further members that aren't given here. A pair of members is compared in the methods that have both. The methods disagree on it if two put it in opposite orders, each by more than any stated margin, and it's otherwise too close to tell if one is within that margin. Signs are counted likewise. A percentage is null where the mean size is within the margin. Agreement between methods doesn't show that they're right.", "quantities": [{"quantity": "the residual resistivity, in µΩ·cm", "methods_and_checks": ["The Kubo–Greenwood formula on plane-wave DFT in VASP, with our own extrapolation from an added scattering rate η to none, in three glasses of about 140 atoms that a learned potential quenched, with their atoms at rest after relaxations by a learned potential and then PBEsol. The cells' scatter leaves a value unsure by several per cent or more, in all the methods alike, so close members' order is unsure. We haven't tested the size of the glass's cell, or the speed of its quench. This method missed its lab check on glasses. r²SCAN (or PBEsol, for one with moments) was off by a factor of 1.5 on average, where our limit for passing is 1.35, against the measured resistivities of 14 amorphous alloys of transition metals with Si, Al or N. It was too low for 12 of them, and sevenfold too low for the richest in Si. It also put two of Ti with Si in the wrong order, among three pairs that differ only in composition. All were of two elements, only one had N, and none had Cu, Ru, Rh, Ir, B, C, O or two transition metals."], "members": [{"member": "33.3 at.% Si", "note": "Even the perfect crystal changed its shape by 4% as it relaxed, from the one that another functional gave, and so may no longer have the named structure.", "r²SCAN": 157.0, "PBEsol": 159.0, "LDA": 158.0}, {"member": "50.0 at.% Si", "r²SCAN": 213.0, "PBEsol": 205.0, "LDA": 204.0}], "agreement": {"margin": 10.0, "all methods": {"on_each_member's_sign": {"agree": 2, "disagree": 0}, "on_each_pair's_order": {"agree": 1, "disagree": 0}}, "PBEsol against r²SCAN": {"on_each_member's_sign": {"agree": 2, "disagree": 0}, "on_each_pair's_order": {"agree": 1, "disagree": 0}, "mean_difference": -3.0, "mean_absolute_difference_as_percent_of_the_mean_size": 2.7, "mean_absolute_difference_in_changes_between_members_as_percent_of_their_mean_size": 17.9}, "LDA against r²SCAN": {"on_each_member's_sign": {"agree": 2, "disagree": 0}, "on_each_pair's_order": {"agree": 1, "disagree": 0}, "mean_difference": -4.0, "mean_absolute_difference_as_percent_of_the_mean_size": 2.7, "mean_absolute_difference_in_changes_between_members_as_percent_of_their_mean_size": 17.9}}}]}